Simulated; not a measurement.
{"formula": "BaZn2AlSi", "space_group": "I4mm", "property": "Bader charges", "method": {"name": "r²SCAN, with Bader's analysis of the density", "program": "our DFT code", "known_error": "In our tests on over 100 crystals, our DFT code's and VASP's mean charges of an element differed by 0.01 e in the median, and by about 0.3 e at most, in perchlorates, where our DFT code's match a calculation with all the electrons."}, "notes": ["A Bader charge is not an oxidation state: in a salt it's usually smaller, and in an alloy it also counts how the atoms share the space.", "Our own script averages the atoms' charges, and gives any maximum of the density on a bond between two like atoms of a non-metal or metalloid to those atoms.", "Electrons between the atoms, as in an electride, count as an atom's unless the density has a maximum there."], "values": {"mean_charges_e": {"Ba": 1.18, "Zn": -0.33, "Al": 0.64, "Si": -1.16}, "mean_basin_volumes_Å3": {"Ba": 25.4, "Zn": 19.7, "Al": 16.0, "Si": 26.5}}, "structure": {"cell": {"a": 4.46, "c": 10.784}, "sites": [["Ba", "2a", 0, 0, 0], ["Zn", "4b", 0, 0.5, 0.2474], ["Al", "2a", 0, 0, 0.3794], ["Si", "2a", 0, 0, 0.62]], "relaxed_in": "r²SCAN", "starting_structure": "a calculated one from the Open Quantum Materials Database"}, "ground_state": {"method": "r²SCAN", "program": "our DFT code", "energy_above_hull_meV_per_atom": 43, "magnetic_order": "none"}, "run_times": {"this_property": ["Our DFT code, r²SCAN single point with Bader charges (5 atoms, 864 k-points): 14 s on 4 vCPUs (AMD EPYC)."]}}